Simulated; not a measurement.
{"defect": "a regular Zn atom, as a place where a carrier may trap itself", "place": "3.5 Å into the amorphous InGaZn₄O₇ from interface 2, amorphous InGaZn₄O₇ over amorphous Al₂O₃", "stack": "amorphous Al₂O₃ on amorphous InGaZn₄O₇", "series": ["regular sites of one stack as traps, in a stack of amorphous Al₂O₃ on amorphous InGaZn₄O₇"], "model": "The clean cell has 273 atoms and is 11.0 × 11.0 Å in the plane. It repeats 14 Å of amorphous InGaZn₄O₇ and 11 Å of amorphous Al₂O₃, with no vacuum. The periodic stack has 14 Å of amorphous InGaZn₄O₇ and 11 Å of amorphous Al₂O₃, with two abrupt interfaces and no hydrogen. Both glasses were melted and quenched together, with walls to keep their cations from mixing, on the learned potential NEP89, and then annealed on the learned potential PET-MAD, while a restraint kept the layers from polarising along the normal. This one was chosen from 10 that r²SCAN relaxed, by their energies, gaps, built-in fields and odd coordinations. r²SCAN aged it by keeping whichever of 490 local disturbances lowered it, and relaxed its atoms and its period at a fixed area. The disorder of so small a cell leaves a built-in field of about 0.6 V/nm in the amorphous Al₂O₃, in r²SCAN. It is one model of many possible local structures.", "method": "Plane-wave PAW DFT in our DFT code, with waves that fade out about a cutoff of 510 eV and end at 561, the one k-point (¼, ¼, ¼) and 0.01 eV of Gaussian smearing. The meta-GGA r²SCAN and the screened hybrid HSE06 each relaxed all the atoms, at a fixed lattice. The learned potential PET-MAD, which knows no charge, relaxed 40 starts near this site and proposed 10 forms. Rough neutral single points, and then the relaxed states' orbitals, suggested which charges could be stable with the Fermi level between about -0.2 and 2.7 eV on HSE06's scale below. No charge past ±4 was tried, nor past ±2 in a cell that differs from the clean one only by an O atom or an added H. r²SCAN relaxed the likeliest forms, and some that were built by rule, with the charge 0 or −1. In each charge that it held, it also relaxed any new form among the lowest two that another learned potential found from those forms and 32 or more distortions. That search had two rounds, whose starts and forms are counted together, repeats included. The second had more and other distortions, and handed up to twice as many forms to r²SCAN. HSE06 relaxed the lowest of them and further starts, with the charge 0 or −1. Each charge's lowest state was then solved again, in every functional, with a free spin and a search for lower electronic states. A charge counts only if it stays at the defect. Its periodic images are removed by this study's own solution of Komsa and Pasquarello's model, with a Gaussian charge and a fitted dipole between layers of calculated permittivity, lined up at the far atoms. As a check, HSE06 relaxed each state again in a cell of twice the area, without that search. A layer's band edges are calculated apart, in the same functional on a k-mesh, and lined up by the potential at its inner atoms. They are the bulk material's, and lack a thin layer's confinement, though a monolayer's are those of the lone sheet. A crystal's have r²SCAN's shift from spin–orbit coupling, which nothing else has, and a glass's lie in the tails of its bands. No energy has vibrations or temperature.", "known_errors": "Against 10 measured levels of dangling bonds at Si and SiC under SiO₂, HSE06 was 0.58 eV off on average (28% of the gap). That failed our check, as it did no better between like cases than predicting no change. On Si its +1/0 levels were on average 0.31 eV too low (28%), and its 0/−1 levels 0.13 eV too high (12%). On SiC those of a C adatom over a second-layer C, which may not be the measured centre, were 2.01 eV too high (62%). Against 46 measured levels of main-group defects in bulk crystals, placed in the middle of such stacks' channels, HSE06 gave a value for 43, and was 0.13 eV off on average (7% of the gap). That missed our marks, but beat predicting no change between like cases. Against 24 measured levels of transition metals placed likewise, HSE06 was 0.18 eV off on average (13% of the gap). That passed our check. Against 9 measured levels in insulators, which are less surely assigned, HSE06 gave a value for 7, and was 0.54 eV off on average (8% of the insulator's calculated gap), mostly too low. That missed our marks, but beat predicting no change between like cases. Against 36 measured valence offsets at insulators, HSE06 was 0.73 eV off on average (36% of their size), mostly too low. That missed our marks, but beat predicting no change between like cases. HSE06's isotropic hyperfine couplings were a median of 22% from 9 measured ones. That missed our marks, but beat predicting no change between like cases. A 4×4 k-mesh moved r²SCAN's formation energies of seven defects by up to 0.03 eV (about 1%) in a stack on Si that is 12 Å wide, and a Si vacancy's by 0.18 eV (about 5%) in one of 11 Å. The search for forms had one round unless the method says two, and it can miss a lower one, above all in a glass. After one round, a harder search put some charge over 0.1 eV lower in r²SCAN in 18 of 70 random defects, by 0.55 eV on average (19% of those formation energies) and up to 1.3. After two, a third round did so in 8 of 50 others, by 0.47 eV on average (23% of those formation energies) and up to 1.0. A state with fewer than two unpaired electrons had our DFT code's light search for lower electronic states, and its standard one lowered none of 180 such states. In 139 defects, VASP's r²SCAN levels on the same structures differed by 0.02 eV on average (0.8% of the first layer's HSE06 gap).", "notes": ["The clean stack has this site as it stands, so the formation energies are only those of charging or reshaping it.", "None of the other charges that were tried gave HSE06 a deep level in that range. This cell can't show a shallow level."], "conventions": "Edges, levels and orbitals count from each functional's own valence edge of amorphous InGaZn₄O₇, where that layer comes nearest to the defect. A formation energy has the Fermi level there. Atoms keep their numbers in the clean stack. The near atoms' places count from the defect's centre, with z across the layers. Each is at its periodic image nearest that, so a bond may cross the cell's edge. An IAO charge is an atom's charge in our DFT code's intrinsic atomic orbitals.", "the_site_in_the_clean_stack_in_HSE06": {"atoms": [{"atom": "Zn47", "bonds_angstrom": ["O 1.999", "O 2.007", "O 2.067", "O 2.103"], "bond_angles_degrees": [86.5, 90.2, 98.8, 104.3, 129.6, 130.7], "iao_charge": 1.5}]}, "band_edges_eV": {"HSE06": {"amorphous InGaZn₄O₇": {"valence": 0.0, "conduction": 2.47}, "amorphous Al₂O₃": {"valence": -0.2, "conduction": 5.24}}, "HISS": {"amorphous InGaZn₄O₇": {"valence": 0.0, "conduction": 3.4}, "amorphous Al₂O₃": {"valence": -0.3, "conduction": 6.21}}, "TASK": {"amorphous InGaZn₄O₇": {"valence": 0.0, "conduction": 2.25}, "amorphous Al₂O₃": {"valence": -0.39, "conduction": 5.73}}, "r²SCAN": {"amorphous InGaZn₄O₇": {"valence": 0.0, "conduction": 1.32}, "amorphous Al₂O₃": {"valence": -0.23, "conduction": 4.14}}}, "lowest held charges as the Fermi level rises through the gap of amorphous InGaZn₄O₇": {"HSE06": ["0"], "HISS": ["0"], "TASK": ["0"], "r²SCAN": ["0"]}, "charge_states": [{"charge": "0", "formation_energy_eV": {"HSE06": 0.0, "HISS": 0.0, "r²SCAN": 0.0}, "in_HSE06": {"net_spin_moment_mu_B": 0, "atoms": [{"atom": "Zn47", "bonds_angstrom": {"O89": 2.0, "O75": 2.008, "O79": 2.069, "O108": 2.107}, "bond_angles_degrees": [86.3, 90.0, 98.9, 104.1, 129.6, 130.7], "iao_charge": 1.5, "iao_charge_in_the_clean_stack": 1.5}], "largest_move_of_a_host_atom_angstrom": {"within 5 Å": 0.01, "beyond": 0.01}, "included_correction_for_periodic_images_eV": 0.0, "near_atoms_angstrom": {"Zn47": [0.0, 0.0, 0.0], "O89": [1.38, -0.09, -1.44], "O75": [-0.95, 1.67, -0.59], "O79": [1.43, 0.68, 1.33], "O108": [-0.53, -1.39, 1.49], "O139": [-1.82, -1.1, -0.98], "O200": [-1.57, 0.93, 2.24], "Zn50": [1.88, -1.99, -0.96], "In12": [0.25, 0.24, 3.06], "Zn39": [0.03, 0.21, -3.11], "Ga6": [-1.85, 2.31, 1.06], "In17": [-2.74, 0.76, -1.43], "Zn37": [2.88, 1.21, -0.92], "In21": [-1.55, -2.87, 0.1], "Zn66": [0.23, 3.2, -0.73], "O99": [2.47, -2.23, 0.91], "Ga11": [-2.37, -0.84, 2.38]}}, "change of HSE06's formation energy in a cell of twice the area, eV": 0.0}], "charges_tried_and_not_held": {"HSE06": {"−1": "an electron lay in the stack's own empty states, wholly or in part"}, "r²SCAN": {"−1": "an electron lay in the stack's own empty states, wholly or in part"}}, "run_times": ["r²SCAN relaxation in our DFT code, 4 runs (273 atoms): 41 to 595 s each on 16 vCPUs (AMD EPYC, AMD EPYC 9755, Intel Xeon, Intel Xeon Platinum 8375C).", "search of the defect's forms with the learned potential PET-MAD, 2 runs (273 atoms): 126 to 211 s each on 16 vCPUs (AMD EPYC).", "r²SCAN single point with a search for lower states in our DFT code, 2 runs (273 atoms): 143 to 156 s each on 16 vCPUs (AMD EPYC).", "r²SCAN rough single points on the proposed forms in our DFT code, 2 runs (273 atoms): 58 to 343 s each on 16 vCPUs (Intel Xeon, Intel Xeon 6975P-C).", "relaxations with a learned potential, and not DFT, 2 runs (273 atoms): 8 to 12 s each on one shared H100.", "HSE06 relaxation in our DFT code, 2 runs (273 atoms): 400 to 513 s each on 16 vCPUs (AMD EPYC, Intel Xeon).", "HSE06 single point with a search for lower states in our DFT code (273 atoms): 607 s on 32 vCPUs (AMD EPYC).", "HSE06 relaxation in our DFT code, 2 runs (273 to 546 atoms): 29 to 38 s each on one H100.", "HSE06 single point with a search for lower states in our DFT code (273 atoms): 39 s on one H100.", "HISS single point with a search for lower states in our DFT code (273 atoms): 58 s on one H100.", "HISS single point with a search for lower states in our DFT code (273 atoms): 625 s on 32 vCPUs (AMD EPYC).", "TASK single point with a search for lower states in our DFT code (273 atoms): 13 s on one H100.", "TASK single point with a search for lower states in our DFT code (273 atoms): 135 s on 16 vCPUs (AMD EPYC).", "HSE06 relaxation in our DFT code (546 atoms): 30 s on one H200."]}